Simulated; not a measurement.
{"subject": "Segregation of Mo in place of Rh to the Σ3 (112)[1-10] symmetric tilt boundary of RhAl (CsCl type)", "series": ["Guests in place of Rh at the Σ3 (112)[1-10] symmetric tilt boundary of RhAl (CsCl type), in which the guest changes", "Mo in place of Rh at the grain boundaries of RhAl (CsCl type), in which the boundary changes"], "method": "Plane-wave PAW r²SCAN, at a cutoff of 450 eV, with no spin–orbit coupling, zero-point energy or entropy. The periodic cell has 192 sites and one guest for every 0.87 nm² of the boundary, 9.9 Å from its images. Its size is fixed, and its second boundary, whose atoms are held, is 14.8 Å away. The learned potential PET-MAD proposed forms at the boundary from 30 starts. r²SCAN relaxed 3 of those forms, mostly the likeliest to be lowest. The perfect crystal, in a cell of 128 sites, was searched likewise. Throughout, the perfect crystal included, the guest replaces one Rh atom. It may prefer another sort of site, which isn't compared here. A guest beside a vacancy wasn't tried, and a large one may lie lower there. Relaxations ran to 0.015 eV/Å, looser than the program's default, on 4 k-points with a Gaussian smearing of 0.25 eV. Each energy is a single point on 22 k-points, at a smearing of 0.15 eV, with a search for lower electronic states, extrapolated to no smearing. In those the program solves a few k-points and interpolates to the rest, which isn't its default, and the search's trials take a coarser mesh. The other cells' meshes are about as dense. The other methods are such single points on r²SCAN's lowest structures, scaled to their own volume of RhAl: PBEsol (360 eV, lengths × 0.9977) and RPBE (360 eV, lengths × 1.0142). Neighbours are an element's atoms up to 1.25 times as far as its nearest. A segregation energy is a form's energy less that of the guest's lowest form in the perfect crystal, so a negative one means that the boundary binds it. Whether the guest would dissolve or precipitate isn't tested.", "known_errors": "In our tests on 6 cases in conducting compounds, twice the area moved the lowest segregation energy by 0.03 eV on average (3% of the mean size, and at most 0.05 eV), and the change in the work of separation by 0.02 eV on average (2% of the mean size, and at most 0.03 eV). Harder searches on other potentials found a form over 0.05 eV lower, in the bulk or at the boundary, in 1 of 20 random cases, and on the faces in 1 of 20. The wider cells were of NiAl, RuAl and TiN, the searches were in those, ZrN and TaN, and neither had a silicide or an antisite.", "lab_check": "Too few measurements could be compared to pass or fail our segregation energies in conducting compounds. Against the only one, a loosely measured free energy in NiAl, r²SCAN bound the guest too strongly, by 438% of the measured size.", "clean_boundary": {"method": "r²SCAN", "crystal": "CsCl type", "sigma": 3, "disorientation_deg": 60.0, "energy_J_m2": 0.646, "excess_volume_A": 0.18, "work_of_separation_J_m2": 3.93, "roomiest_hole_radius_A": 1.9, "roomiest_hole_radius_in_the_bulk_A": 1.67, "repeat_in_coincidence_cells": 1, "found_by": "A search of 1,212 trials on interatomic potentials, ranked by the learned PET-MAD, varied the grains' slide, the boundary's number of atoms and its repeat, at the crystal's composition. r²SCAN relaxed the lowest candidates, and this is the lowest of those that ended soundly, or the simplest that ties with it."}, "in_the_perfect_crystal": [{"form": "in place of Rh", "r²SCAN": {"site_without_the_guest": {"neighbours": "8 Al at a mean 2.58 Å and 6 Rh at a mean 2.98 Å", "Voronoi_volume_A3": 13.2}, "guest_to_neighbours_A": {"Al": [2.57, 2.57, 2.57, 2.57, 2.57, 2.57, 2.57, 2.57], "Rh": [3.04, 3.04, 3.04, 3.04, 3.04, 3.04]}, "guest_Voronoi_volume_A3": 13.2, "largest_move_of_the_host_A": 0.06, "guest_Bader_charge_e": -2.22, "guest_Hirshfeld_moment_muB": 0.0}, "PBEsol": {"guest_Hirshfeld_moment_muB": 0.0}, "RPBE": {"guest_Hirshfeld_moment_muB": 0.0}}], "at_the_boundary": [{"form": "in place of Rh, on the plane (the roomiest site)", "such_places_per_nm2": 4.6, "r²SCAN": {"site_without_the_guest": {"neighbours": "8 Al at a mean 2.62 Å and 6 Rh at a mean 3.04 Å", "Voronoi_volume_A3": 14.0}, "guest_to_neighbours_A": {"Al": [2.56, 2.63, 2.65, 2.65, 2.68, 2.68, 2.68, 2.68], "Rh": [2.99, 2.99, 2.99, 2.99, 3.12, 3.12]}, "guest_Voronoi_volume_A3": 14.3, "largest_move_of_the_host_A": 0.06, "guest_Bader_charge_e": -1.91, "guest_Hirshfeld_moment_muB": 0.0, "segregation_energy_eV": -0.26}, "PBEsol": {"guest_Hirshfeld_moment_muB": 0.0}, "RPBE": {"guest_Hirshfeld_moment_muB": 0.0}}, {"form": "in place of Rh, 1.4 Å from the plane", "such_places_per_nm2": 9.2, "r²SCAN": {"site_without_the_guest": {"neighbours": "7 Al at a mean 2.58 Å and 6 Rh at a mean 2.95 Å", "Voronoi_volume_A3": 13.7}, "guest_to_neighbours_A": {"Al": [2.6, 2.6, 2.6, 2.62, 2.63, 2.63, 2.63], "Rh": [2.62, 3.01, 3.01, 3.08, 3.08, 3.12]}, "guest_Voronoi_volume_A3": 14.1, "largest_move_of_the_host_A": 0.09, "guest_Bader_charge_e": -1.52, "guest_Hirshfeld_moment_muB": 0.0, "segregation_energy_eV": 0.19}}, {"form": "in place of Rh, 2.5 Å from the plane (the tightest site)", "such_places_per_nm2": 9.2, "r²SCAN": {"site_without_the_guest": {"neighbours": "8 Al at a mean 2.58 Å and 6 Rh at a mean 2.98 Å", "Voronoi_volume_A3": 13.3}, "guest_to_neighbours_A": {"Al": [2.57, 2.57, 2.58, 2.58, 2.58, 2.58, 2.58, 2.62], "Rh": [3.01, 3.01, 3.05, 3.05, 3.05, 3.12]}, "guest_Voronoi_volume_A3": 13.5, "largest_move_of_the_host_A": 0.08, "guest_Bader_charge_e": -2.06, "guest_Hirshfeld_moment_muB": 0.0, "segregation_energy_eV": 0.23}}], "lowest_form": {"segregation_energy_eV": {"r²SCAN": -0.26, "PBEsol": -0.26, "RPBE": -0.22}, "agreement": "The methods agree on the sign. In r²SCAN, PBEsol and RPBE the boundary binds the guest. They span 0.04 eV, or 15% of the largest."}, "cohesion": {"method": "The cell is parted at the weakest cut that was found for the clean boundary (others may be as weak) by 13 Å of vacuum, with a dipole correction, and relaxed. The change in the work of separation is the guest's energy on the faces less that in its lowest form at the boundary (Rice and Wang's measure), so a positive one strengthens it and a negative one embrittles it. This is ideal brittle parting, with no plasticity, and it matters only as far as the guest gathers there. r²SCAN relaxed 3 of the potential's forms on the faces.", "lab_check": "Too few measurements could be compared to pass or fail our changes to cohesion in conducting compounds. r²SCAN had the right sign for 0 of 2 guests that mechanical tests find to strengthen NiAl's boundaries, or for 2 of 2 with the guest left where the cut finds it. No other compound was checked.", "with_the_guest_in_its_lowest_form_on_or_just_under_either_face": {"form": "in place of Rh, 0.9 Å beneath the outermost plane of a face that ends in Al and Rh, though open to the vacuum", "r²SCAN": {"site_without_the_guest": {"neighbours": "7 Al at a mean 2.56 Å and 5 Rh at a mean 2.97 Å", "Voronoi_volume_A3": 15.5}, "guest_to_neighbours_A": {"Al": [2.64, 2.65, 2.65, 2.65, 2.71, 2.71, 2.73], "Rh": [2.81, 2.82, 3.09, 3.09, 3.16]}, "largest_move_of_the_host_A": 0.2, "guest_Bader_charge_e": -0.72, "guest_Hirshfeld_moment_muB": 1.38, "change_in_work_function_eV": 0.08, "segregation_energy_eV": 0.52}, "PBEsol": {"guest_Hirshfeld_moment_muB": 0.0}, "RPBE": {"guest_Hirshfeld_moment_muB": 0.78}, "change_in_work_of_separation_eV_per_guest": {"r²SCAN": 0.77, "PBEsol": 0.83, "RPBE": 0.85}, "at_this_coverage": {"r²SCAN": {"J_m2": 0.14, "percent_of_the_clean_work": 3.6}}, "agreement": "The methods agree on the sign. In r²SCAN, PBEsol and RPBE it raises the work of separation of the boundary. They span 0.08 eV, or 9% of the largest."}, "with_the_guest_left_where_that_cut_finds_it": {"form": "in place of Rh, 0.2 Å beyond the outermost plane of a face that ends in Al and Rh", "r²SCAN": {"site_without_the_guest": {"neighbours": "5 Al at a mean 2.50 Å and 3 Rh at a mean 2.93 Å"}, "guest_to_neighbours_A": {"Al": [2.63, 2.67, 2.68, 2.68, 2.69], "Rh": [2.93, 2.93, 3.13]}, "largest_move_of_the_host_A": 0.13, "guest_Bader_charge_e": -0.75, "guest_Hirshfeld_moment_muB": 2.29, "change_in_work_function_eV": -0.1, "segregation_energy_eV": 0.63}, "PBEsol": {"guest_Hirshfeld_moment_muB": 1.2}, "RPBE": {"guest_Hirshfeld_moment_muB": 1.72}, "change_in_work_of_separation_eV_per_guest": {"r²SCAN": 0.89, "PBEsol": 1.14, "RPBE": 1.09}, "at_this_coverage": {"r²SCAN": {"J_m2": 0.16, "percent_of_the_clean_work": 4.2}}, "agreement": "The methods agree on the sign. In r²SCAN, PBEsol and RPBE it raises the work of this parting, which isn't the easiest. They span 0.25 eV, or 22% of the largest."}}, "structure": {"about": "The lowest form at the boundary, relaxed in r²SCAN, in Å, from the guest outwards. The boundary is normal to z.", "cell": [[8.425, 5.159, 0.0], [-8.425, 5.159, 0.0], [0.0, 0.0, 29.547]], "atoms": "Mo 0.00 0.00 0.00; Al 0.01 -2.56 0.00; Al 0.00 2.63 0.00; Al 0.00 -0.75 2.54; Al 0.00 -0.75 -2.54; Al 2.12 0.96 1.33; Al 2.12 0.96 -1.33; Al -2.12 0.96 -1.33; Al -2.12 0.97 1.33; Rh -2.09 -1.61 1.39; Rh -2.09 -1.61 -1.39; Rh 2.10 -1.61 -1.39; Rh 2.10 -1.61 1.39; Rh 0.00 1.83 2.52; Rh 0.00 1.83 -2.52; Rh 0.00 -3.36 2.53; Rh 0.00 -3.36 -2.53; Rh -4.25 0.09 0.00; Rh 4.26 0.09 0.00; Rh -2.11 0.12 3.78; Rh -2.11 0.12 -3.78; Rh 2.11 0.12 -3.78; Rh 2.11 0.12 3.78; Rh -2.11 3.56 -1.37; Rh -2.11 3.56 1.37; Rh 2.12 3.56 1.37; Rh 2.12 3.56 -1.37; Al -4.18 -2.48 0.00; Al 4.19 -2.48 0.00; Al -4.21 -0.75 2.48; Al -4.21 -0.75 -2.48; Al 4.21 -0.75 2.48; Al 4.21 -0.75 -2.48; Al -2.11 -2.47 3.73; Al 2.11 -2.47 -3.73; Al -2.11 -2.47 -3.73; Al 2.11 -2.47 3.73; Al 0.00 0.98 4.95; Al 0.00 0.98 -4.95; Al -2.10 2.69 3.73; Al -2.10 2.69 -3.73; Al 2.10 2.69 3.73; Al 2.10 2.69 -3.73; Al 0.00 4.41 2.48; Al 0.00 4.41 -2.48; Rh 0.00 -5.10 0.00; Rh 0.00 -1.60 4.97; Rh 0.00 -1.60 -4.97; Rh -4.20 1.81 -2.51; Rh -4.20 1.81 2.51; Rh 4.20 1.81 2.51; Rh 4.20 1.81 -2.51; Rh 0.00 3.56 4.96; Rh 0.00 3.56 -4.96; Al 0.00 -4.18 4.95; Al 0.00 -4.18 -4.95; Al -6.32 0.95 1.34; Al -6.32 0.95 -1.34; Al 6.32 0.96 1.34; Al 6.32 0.96 -1.34; Al 2.11 -0.74 6.18; Al 2.11 -0.74 -6.18; Al -2.11 -0.74 6.18; Al -2.11 -0.74 -6.18; Al 4.21 0.98 4.95; Al 4.21 0.98 -4.95; Al -4.21 0.98 -4.95; Al -4.21 0.98 4.95; Rh 4.21 -1.60 4.96; Rh 4.21 -1.60 -4.96; Rh -4.21 -1.60 4.96; Rh -4.21 -1.60 -4.96; Rh 2.10 1.85 6.18; Rh 2.10 1.85 -6.18; Rh -2.11 1.85 6.18; Rh -2.11 1.85 -6.18; Rh 2.10 -3.31 6.18; Rh 2.10 -3.31 -6.18; Rh -2.11 -3.31 6.18; Rh -2.11 -3.31 -6.18; Rh -6.31 0.12 -3.78; Rh -6.32 0.12 3.78; Rh 6.32 0.12 3.78; Rh 6.32 0.12 -3.78; Rh 0.00 0.13 7.39; Rh 0.00 0.13 -7.39; Al 0.00 -2.45 7.39; Al 0.00 -2.45 -7.39; Al 0.00 2.71 7.39; Al 0.00 2.71 -7.39; Rh 4.21 0.13 7.39; Rh 4.21 0.13 -7.39; Rh -4.21 0.13 7.39; Rh -4.21 0.13 -7.39; Al 4.21 -2.45 7.39; Al 4.21 -2.45 -7.39; Al -4.22 -2.45 7.39; Al -4.22 -2.45 -7.39; Al 6.32 -0.74 6.18; Al 6.32 -0.74 -6.18; Al -6.32 -0.74 6.18; Al -6.32 -0.74 -6.18; Al 2.10 0.99 8.60; Al 2.10 0.99 -8.60; Al -2.11 0.99 8.60; Al -2.11 0.99 -8.60; Rh 0.00 -5.03 -7.39; Rh 0.00 -5.03 7.39; Rh 2.10 -1.59 8.60; Rh 2.10 -1.59 -8.60; Rh -2.11 -1.59 8.60; Rh -2.11 -1.59 -8.60; Rh 2.10 3.56 8.60; Rh 2.10 3.57 -8.60; Rh -2.11 3.56 8.60; Rh -2.11 3.57 -8.60; Al 0.00 -0.73 9.83; Al 0.00 -0.73 -9.83; Rh 0.00 1.86 9.82; Rh 0.00 1.86 -9.82; Rh 0.00 -3.30 -9.82; Rh 0.00 -3.30 9.82; Al 6.31 0.99 8.60; Al 6.31 0.99 -8.60; Al 4.21 -0.73 9.83; Al 4.21 -0.73 -9.83; Al -6.32 0.99 8.60; Al -6.32 0.99 -8.60; Al -4.22 -0.73 9.83; Al -4.22 -0.73 -9.83; Al 0.00 4.43 9.83; Al 0.00 4.43 -9.83; Rh 4.21 1.86 9.82; Rh 4.21 1.86 -9.82; Rh -4.22 1.86 9.82; Rh -4.22 1.86 -9.82; Rh 2.10 0.14 11.00; Rh 2.10 0.14 -11.00; Rh -2.11 0.14 11.00; Rh -2.11 0.14 -11.00; Al 2.10 -2.44 11.05; Al 2.10 -2.44 -11.05; Al -2.11 -2.44 11.05; Al -2.11 -2.44 -11.05; Al 2.10 2.72 11.05; Al 2.10 2.72 -11.05; Al -2.11 2.72 11.05; Al -2.11 2.72 -11.05; Al -0.01 1.00 12.29; Al -0.01 1.00 -12.29; Rh -0.01 -1.56 12.26; Rh -0.01 -1.56 -12.26; Rh 6.31 0.14 11.00; Rh 6.31 0.14 -11.00; Rh -6.32 0.14 11.00; Rh -6.32 0.14 -11.00; Rh -0.01 3.60 12.26; Rh -0.01 3.60 -12.26; Al -0.01 -4.15 12.29; Al -0.01 -4.15 -12.29; Al 4.21 1.00 12.29; Al 4.21 1.00 -12.29; Al -4.22 1.00 12.29; Al -4.22 1.00 -12.29; Rh 4.21 -1.56 12.26; Rh 4.21 -1.56 -12.26; Rh -4.22 -1.56 12.26; Rh -4.22 -1.56 -12.26; Al 2.10 -0.69 13.43; Al 2.10 -0.69 -13.43; Al -2.11 -0.69 13.43; Al -2.11 -0.69 -13.43; Rh 2.10 1.87 -13.40; Rh 2.10 1.87 13.40; Rh -2.11 1.87 -13.40; Rh -2.11 1.87 13.40; Rh 2.10 -3.29 -13.40; Rh 2.10 -3.29 13.40; Rh -2.11 -3.29 -13.40; Rh -2.11 -3.29 13.40; Rh -0.01 0.17 14.77; Al 6.31 -0.69 13.43; Al 6.31 -0.69 -13.43; Al -6.33 -0.69 13.43; Al -6.33 -0.69 -13.43; Al -0.01 -2.41 14.77; Al -0.01 2.75 14.77; Rh 4.20 0.17 14.77; Rh -4.22 0.17 14.77; Al 4.20 -2.41 14.77; Al -4.22 -2.41 14.77; Rh -0.01 -4.98 14.77"}, "run_times": ["relaxations with the learned potential PET-MAD, which propose the guest's sites, 3 runs (128 to 192 atoms): 59 to 139 s each on 16 vCPUs (AMD EPYC, Intel Xeon).", "r²SCAN relaxation, 7 runs (128 to 192 atoms): 104 to 1,148 s each on 8 vCPUs (AMD EPYC, Intel Xeon).", "r²SCAN single point, with a search for lower electronic states, in the DFT code, 8 runs (128 to 192 atoms): 32 to 99 s each on one H100.", "r²SCAN single point, with a search for lower electronic states, in the DFT code (128 atoms): 660 s on 16 vCPUs (Intel Xeon).", "PBEsol stresses of the perfect crystal, for its lattice, in the DFT code (2 atoms): 10 s on 16 vCPUs (AMD EPYC).", "PBEsol single point, with a search for lower electronic states, in the DFT code, 7 runs (128 to 192 atoms): 21 to 47 s each on one H100.", "RPBE stresses of the perfect crystal, for its lattice, in the DFT code (2 atoms): 8 s on 16 vCPUs (AMD EPYC).", "RPBE single point, with a search for lower electronic states, in the DFT code, 5 runs (128 to 192 atoms): 24 to 43 s each on one H100.", "RPBE single point, with a search for lower electronic states, in the DFT code, 2 runs (128 to 192 atoms): 17 to 28 s each on one H200.", "r²SCAN single point, with a search for lower electronic states, in the DFT code, 2 runs (192 atoms): 46 to 66 s each on one H200.", "r²SCAN relaxation, 7 runs (192 atoms): 15 to 28 s each on one H100."]}